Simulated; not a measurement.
{"formula": "Cs2Ce3Br8", "space_group": "P-1", "property": "magnetic ground state among collinear orders", "method": {"name": "r²SCAN+U (U = 1 eV on Ce)", "program": "dft", "known_error": "On oxides and halides of Ce and uranium we have tested it on only two measured magnets, which are too few to give its error."}, "notes": ["The moments are spins alone, and a site's is that within a sphere whose radius is about 0.4 of its atom's shortest bond.", "A label such as Ce1 counts that element's sites, in the structure's order.", "In our tests on UO₂, CeO₂ and CeF₃, the gap in r²SCAN+U was about 1 to 3 eV too narrow (against the measured gaps in Chen and Kaltsoyannis, J. Phys. Chem. C 126, 11426, 2022; Lukens et al., Chemical Science, 2023; and Itoh et al., Journal of Luminescence, 2009)."], "caution": "Some of these results are doubtful; see the notes after them.", "structure": {"cell": {"a": 7.209, "b": 8.376, "c": 9.879, "alpha": 112.07, "beta": 100.36, "gamma": 93.47}, "sites": [["Cs", "2i", 0.1798, 0.736, 0.4818], ["Ce", "1a", 0, 0, 0], ["Ce", "2i", 0.4845, 0.2192, 0.9977], ["Br", "2i", 0.1118, 0.6573, 0.8129], ["Br", "2i", 0.1126, 0.1321, 0.7748], ["Br", "2i", 0.3828, 0.0922, 0.2358], ["Br", "2i", 0.4095, 0.5775, 0.1845]], "relaxed_in": "r²SCAN+U (U = 1 eV on Ce)", "starting_structure": "a calculated one from the Alexandria database"}, "values": {"magnetic_order": "ferromagnetic", "kind_of_order_is_decided_in_this_method": false, "net_moment_μB_per_formula_unit": 6.0, "magnetisation_T": 0.13, "site_moments_μB": {"Ce1": 1.47, "Ce2": 1.41}, "list_of_orders": [{"order": "spins opposed in none of the Ce2–Ce2 pairs at 3.71 Å, all at 4.68 Å and none at 9.16 Å", "energy_meV_per_magnetic_atom": -0.1}, {"order": "spins opposed in none of the Ce2–Ce2 pairs at 3.71 Å, all at 4.68 Å and all at 9.16 Å", "energy_meV_per_magnetic_atom": 0.0}, {"order": "parallel spins", "energy_meV_per_magnetic_atom": 0}, {"order": "spins opposed in none of the Ce2–Ce2 pairs at 3.71 Å, none at 4.68 Å and all at 9.16 Å", "energy_meV_per_magnetic_atom": 0.5}, {"order": "spins opposed in all of the Ce2–Ce2 pairs at 3.71 Å, all at 4.68 Å and none at 9.16 Å", "energy_meV_per_magnetic_atom": 67}]}, "ground_state": {"method": "r²SCAN+U", "program": "dft", "energy_above_hull_meV_per_atom": 34}, "notes_on_the_results": {"notes": ["By their coarse meshes of k-points, the list's energies can be several meV off.", "The crystal's relaxation began in space group C2/m with 13 atoms in the primitive cell, and didn't keep that symmetry.", "The lowest calculated mixture of competing phases rests on the fitted energy of Ce, with which that metal's compounds are usually off by 0.1 eV for each of its atoms, and seldom by over 0.3. Alloys and other metal-rich compounds of Ce are left out in r²SCAN+U, and one of them might lower the mixture.", "The magnetic order is undecided, since the lowest states are too close to rank with confidence. One of them has opposed spins and no net moment, and the values are for another.", "This is the lowest state found from 20 collinear starts. The list's distances and energies, per Ce, are from rougher runs with fewer k-points, on the structure relaxed from parallel spins. With the two compared states relaxed and with the full k-points, the best other state lies 0.5 meV per Ce higher. The gap depends on the order: in r²SCAN+U and on the same k-points, another state, with opposed spins and no net moment, has a gap that is 0.05 eV wider. The list leaves out further states, from +43 up.", "The electrons with a U may settle in several states, and this is the lowest that a search found in this cell. The orbitals with a U have less symmetry than the starting structure, and the atoms were free to follow. An order of f orbitals can distort a crystal far more here than it really does. The moment on Ce is the spin alone, without the orbital moment, which opposes the spin and is usually larger. A run that starts from free atoms' orbitals, with high parallel spins, ends instead in a metal. That lies 4 meV per atom above the lowest state that a search of the orbitals finds, with both on a starting guess that a learned potential had relaxed and DFT hadn't."]}}